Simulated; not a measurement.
{"formula": "Sc3PuS6", "space_group": "P2_1/m", "property": "effective masses", "method": {"name": "r²SCAN without spin–orbit coupling or phonons, as the bare bands' conductivity masses, averaged over each edge's carriers at 300 K", "program": "The DFT code and BoltzTraP2 26.3.1"}, "notes": ["A carrier's mass is the harmonic mean over directions.", "The distance to the next band is the least at one k-point, among the states within 0.1 eV of the edge.", "The moments are held in their order, which a real crystal may have lost at 300 K. Another order, even of nearly the same energy, can halve or double a heavy mass.", "Values are capped at 50 mₑ. A heavier mass is only rough, and the interpolation's noise can make it far too light.", "In reality an actinide's 5f bands are much changed by spin–orbit coupling and by correlation, which are left out, so the figures for any edge that is made of them are only a rough guide.", "The remaining notes are on the crystal's structure and ground state.", "A partly filled 5f shell has several states in r²SCAN, and a calculation can end in one that is up to 0.1 eV per atom above the lowest, with another gap and another ranking of the magnetic orders.", "r²SCAN puts the filled 5f levels of plutonium too high and the empty ones too low, so the real gap may be much wider than r²SCAN's.", "The ground state's band edges weren't searched for again with spin–orbit coupling, so its gap with that may be too wide. The ground state's two gaps alone don't show whether spin–orbit coupling has inverted the bands.", "With spin–orbit coupling a gap in r²SCAN is usually too narrow, unless the bands are inverted, so it needn't be nearer the real one than the gap without.", "r²SCAN can choose the wrong magnetic order, or give one to a crystal that really has none."], "caution": "Some of these results are doubtful; see the notes after them.", "structure": {"cell": {"a": 10.652, "b": 3.788, "c": 10.824, "beta": 109.18}, "sites": [["Sc", "2e", 0.055, 0.25, 0.1633], ["Sc", "2e", 0.3411, 0.25, 0.9128], ["Sc", "2e", 0.8219, 0.25, 0.4992], ["Pu", "2e", 0.447, 0.25, 0.3041], ["S", "2e", 0.0237, 0.25, 0.387], ["S", "2e", 0.108, 0.25, 0.9421], ["S", "2e", 0.3753, 0.25, 0.5368], ["S", "2e", 0.581, 0.25, 0.9104], ["S", "2e", 0.7013, 0.25, 0.2482], ["S", "2e", 0.7715, 0.25, 0.7322]], "relaxed_in": "r²SCAN", "starting_structure": "a calculated one from the Alexandria database"}, "values": {"electron_mass_mₑ": 1.9, "electron_masses_by_direction_mₑ": {"along b": 0.77, "at 3° from c": 4.3, "at 3° from the normal to the bc plane": 26}, "electron_density_of_states_mass_mₑ": 2.1, "effective_density_of_conduction_states_at_300_K_per_cm3": 7.6e+19, "distance_to_the_next_conduction_band_of_its_spin_eV": 0.07, "hole_mass_mₑ": 6.7, "hole_masses_by_direction_mₑ": {"along b": 2.4, "at 12° from the normal to the bc plane": 37, "at 12° from c": "over 50"}, "hole_density_of_states_mass_mₑ": 8.3, "effective_density_of_valence_states_at_300_K_per_cm3": 6e+20, "distance_to_the_next_valence_band_of_its_spin_eV": 0.0}, "ground_state": {"method": "r²SCAN", "program": "dft", "energy_above_hull_meV_per_atom": 16, "magnetic_order": "antiferromagnetic", "kind_of_order_is_decided_in_this_method": false}, "notes_on_the_results": {"notes": ["Spin–orbit coupling, which is left out, takes much of r²SCAN's gap, so the real masses may be far from these, and even several times lighter.", "Holes: 2.41 mₑ along b, 37.2 at 12° from the normal to the bc plane and 260 at 12° from c, with a harmonic mean of 6.73. Their density-of-states mass, with all bands and valleys, is 8.26 mₑ. At the edge's own wavevector, the next band of its spin lies 0.06 eV lower. Among the states within 0.1 eV of the edge, that vertical distance falls to zero.", "The gap of these bands, 0.60 eV, is well under HSE06's, 1.47, so their edges may be other states than the real ones, or have other shapes.", "The magnetic cell is twice as large as the crystal's primitive cell. That folds the bands, so the next band can be the same one, brought from another wavevector.", "The remaining notes are on the crystal's structure and ground state.", "The ground state's moments on plutonium are the spins alone, without the orbital moments that spin–orbit coupling brings. The real moments on plutonium, and their order, may be quite different, or they may vanish.", "The magnetic order is undecided, since the lowest states are too close to rank with confidence.", "The gap depends on the order: in r²SCAN and on the same k-points, another state, with a net moment of 5.0 μB per formula unit, has a gap that is 0.12 eV narrower."], "on_the_method": {"known_error": "We have no test on magnets or on bands as narrow as its holes', whose masses depend strongly on the functional, and whose real carriers often hop as small polarons."}}, "run_times": {"this_property": ["r²SCAN single point with band energies, 8 runs (40 atoms, 50 k-points, spin-polarised): from 6.3 min (bands at 25 k-points) to 32 min (bands at 130 k-points) on 16 vCPUs, summing to 2.0 h.", "BoltzTraP2, band interpolation and Boltzmann transport (40 atoms, 26 bands, 207 irreducible k-points): 6 s on 4 vCPUs (Intel Xeon).", "Together these used 33 vCPU-hours."]}}